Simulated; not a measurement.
{"formula": "Cu2GaAlTe4", "space_group": "I-4", "property": "large polarons", "method": {"name": "r²SCAN+rVV10, by Fröhlich's model and Feynman's solution of it, from the band masses, the Born charges and the vibrations at Γ, with the response to a field in r²SCAN", "program": "dft", "known_error": "In our tests on six simple semiconductors and halides, the electrons' coupling lay within 20% of the value that follows from measurements in five (listed by Devreese, arXiv:cond-mat/0004497) and was half of it in CuCl (whose measured phonon we took from memory), and holes, edges of d or f bands and compounds of Pb, Bi or Po weren't tested."}, "notes": ["Spin–orbit coupling is left out. Where an edge is made of the levels of Te, other than s levels, it can change that carrier's mass severalfold, and the other values change with the mass.", "Masses are in electron masses, at the polar phonons' energy from each band edge, and α is the Fröhlich coupling. The model leaves out short-range forces, which can trap a carrier whatever its α.", "Here k is in the reciprocal vectors of the cell that is given.", "The remaining notes are on the crystal's structure and ground state.", "r²SCAN+rVV10 puts Cu's and Ag's filled d levels too high, so such a compound's gap is typically 0.6 to 1.1 eV too narrow, and can close.", "With spin–orbit coupling a gap in r²SCAN+rVV10 is usually too narrow, so it needn't be nearer the real one than the gap without."], "caution": "Some of these results are doubtful; see the notes after them.", "structure": {"cell": {"a": 6.009, "c": 11.951}, "sites": [["Cu", "2a", 0, 0, 0], ["Cu", "2c", 0, 0.5, 0.25], ["Ga", "2b", 0, 0, 0.5], ["Al", "2d", 0, 0.5, 0.75], ["Te", "8g", 0.2395, 0.2497, 0.1253]], "relaxed_in": "r²SCAN+rVV10", "starting_structure": "a calculated one from the Open Quantum Materials Database"}, "values": {"electron_frohlich_coupling": 0.151, "electron_polaron_binding_meV": 4.4, "electron_polaron_mass_m_e": 0.24, "hole_frohlich_coupling": 0.199, "hole_polaron_binding_meV": 5.9, "hole_polaron_mass_m_e": 0.47, "mean_longitudinal_polar_phonon_meV": 29}, "ground_state": {"method": "r²SCAN+rVV10", "program": "dft", "energy_above_hull_meV_per_atom": 1, "magnetic_order": "none"}, "notes_on_the_results": {"notes": ["ε∞ is 9.99 and ε₀ is 11.6, and 1/ε∞ − 1/ε₀, as a mean over directions, is 0.0141. The longitudinal polar modes that screen most lie between 22 and 39 meV.", "Electrons, at the zone-boundary point k = (0.5, 0.5, 0): the conductivity mass is 0.24, and α uses ⟨√m⟩² = 0.24. Summed over the polar modes, α is 0.15, and with a mean phonon of 29 meV the length √(ħ/2mω) is 23.3 Å. The polaron is bound by 4.4 meV, and its mass is 0.24. Another valley at the zone-boundary point k = (0, 0, 1), 0.12 eV further from the gap, is left out.", "Holes, at Γ: the conductivity mass is 0.45, and α uses ⟨√m⟩² = 0.43. Summed over the polar modes, α is 0.20, and with a mean phonon of 29 meV the length √(ħ/2mω) is 17.5 Å. The polaron is bound by 5.9 meV, and its mass is 0.47. By direction and band, the masses run from about 0.13 to 0.82 or more, so one mass stands for them only roughly.", "Each band within 0.12 eV of an edge is calculated out to 0.4 Å⁻¹ from it, and interpolated smoothly between the calculated directions. The conductivity mass is from the carriers' mean squared speed in those bands, by Boltzmann's weights. Their kT is set to two fifths of the phonons' energy, so that a parabolic band's current would be carried at that energy.", "For the coupling and the range of masses, a band is taken as a parabola in each direction, which understates α and the polaron's mass where it flattens further out. Where it doesn't reach the phonons' energy, the parabola is fitted where it comes nearest to that, and is rough. In the coupling, a split-off band counts by its Boltzmann factor at 300 K, or is left out if it's over 0.04 eV away and flat in some direction. A polaron's mass is the conductivity mass times the factor that Feynman's whole solution gives for the ellipsoid that best fits its band.", "With so narrow a calculated gap, ε∞ and a light band's mass can be far off, and the polarons' values with them."]}, "run_times": {"this_property": ["r²SCAN+rVV10 finite-difference Γ-point phonons with their ground state (8 atoms, 5×5×5 k-mesh): 3.0 min on 16 vCPUs (AMD EPYC).", "r²SCAN DFPT permittivity and Born charges with their ground state (8 atoms, 5×5×5 k-mesh, 6×6×6 k-mesh for the field's response in a reduced basis): 3.0 min on 16 vCPUs (Intel Xeon).", "r²SCAN+rVV10 single point with band energies (8 atoms, 4×4×4 k-mesh, bands at 91 k-points): 34 s on 16 vCPUs (Intel Xeon).", "r²SCAN+rVV10 single point with band energies, 5 runs (8 atoms, 4×4×4 k-mesh): from 14 s (bands at 9 k-points) to 1.7 min (bands at 169 k-points) on 4 vCPUs, summing to 4.2 min.", "Together these used 2.0 vCPU-hours."]}}